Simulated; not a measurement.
{"formula": "ZnInF3", "space_group": "Pm-3m", "property": "effective masses", "method": {"name": "r²SCAN without spin–orbit coupling or phonons, as the bare bands' conductivity masses, averaged over each edge's carriers at 300 K", "program": "The DFT code and BoltzTraP2 26.3.1", "known_error": "In our tests against HSE06 with spin–orbit coupling, r²SCAN's mean masses were 8% off for the electrons of 12 semiconductors and 13% off for the holes of nine, which were mostly too light."}, "notes": ["The distance to the next band is the least at one k-point, among the states within 0.1 eV of the edge.", "Spin–orbit coupling on its heavy atoms can change the masses markedly.", "The remaining notes are on the crystal's structure and ground state.", "The gap of a halide in r²SCAN is typically 25 to 35% too narrow, by our tests."], "values": {"electron_mass_mₑ": 0.48, "electron_density_of_states_mass_mₑ": 1.1, "effective_density_of_conduction_states_at_300_K_per_cm3": 3e+19, "conduction_bottom_at": "X", "distance_to_the_next_conduction_band_eV": 3.65, "hole_mass_mₑ": 1.6, "hole_density_of_states_mass_mₑ": 3.6, "effective_density_of_valence_states_at_300_K_per_cm3": 1.7e+20, "valence_top_at": "M", "distance_to_the_next_valence_band_eV": 1.95}, "structure": {"cell": {"a": 4.116}, "sites": [["Zn", "1a", 0, 0, 0], ["In", "1b", 0.5, 0.5, 0.5], ["F", "3d", 0.5, 0, 0]], "relaxed_in": "r²SCAN", "starting_structure": "a calculated one from the Alexandria database"}, "ground_state": {"method": "r²SCAN", "program": "dft", "energy_above_hull_meV_per_atom": 68, "magnetic_order": "none"}, "run_times": {"this_property": ["r²SCAN single point with band energies, 6 runs (5 atoms, 128 k-points): from 5 s (bands at 40 k-points) to 10 s (bands at 320 k-points) on 4 vCPUs, summing to 39 s.", "BoltzTraP2, band interpolation and Boltzmann transport (5 atoms, 2 bands, 473 irreducible k-points): 20 s on 4 vCPUs (AMD EPYC).", "Together these used 3.9 vCPU-minutes."]}}